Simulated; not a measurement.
{"material": "amorphous SiO₂/largely crystalline HfO₂ with an oxide layer of 50% Tb and 50% W", "family": "dipole layers between amorphous silica and largely crystalline hafnia", "design": {"dopant": "W", "codopant": "Tb", "share": 50}, "added_cations_1e14_per_cm2": {"Tb": 3.63, "W": 3.63}, "method": "Learned potentials made this structure. NEP89 quenched the two films, and PET-MAD relaxed them, and then, with every mass set to 25 u, melted the middle of the stack at 5000 K, held it at 3200 K for 4.5 ps, cooled it to 1400 K in 9 ps and then to 100 K, and relaxed it. r²SCAN in our DFT code at 500 eV (PAW, Γ point, dipole correction) then relaxed it for up to 12 steps, towards 0.12 eV/Å. Atoms tagged 0 stayed where the potentials put them, and those tagged 2 moved as one body. The undoped stacks' and crystalline oxides' values were calculated beforehand in our DFT code, with the same PAW files. A threshold shift is the vacuum step of a blank, which is the same stack with a layer of HfO₂, less this stack's. The learned potential is poor for open 4f shells, so it melted Y in place of Tb, and only the DFT relaxation tells the two apart. There Tb is trivalent, with its 4f electrons held in the core, so their levels are left out of the gap.", "check_against_measurements": "This method missed its check: for six elements, differences between mean shifts were 0.32 V off, where 0.25 was allowed and predicting no change gives 0.44. That supports a large change's direction, and not its size. The other quantities are unchecked. No measured shift was compared for Tb. No measured shift was compared for W.", "limits": "There is no silicon channel, gate metal or fixed charge, and the layer was put at the interface by hand. The potentials have no explicit long-range electrostatics. PET-MAD's energies favour large dipoles more than r²SCAN's do, so it probably exaggerates differences between layers. The slab's free faces can set its gap. The melt's height is fixed by an assumed volume for each oxide, which the added thickness mostly repeats.", "note": "This is one small glass. Its step scatters from glass to glass by 0.6 to 1.2 V, depending on the layer, so only the mean of many is a prediction. A state's shares are as our DFT code divides it among the atoms, and another division would give other shares.", "caution": "Some of these results are doubtful; see the notes after them.", "zero_of_the_shifts": "The blank only adds HfO₂ to HfO₂, which should shift nothing, yet its vacuum step lies 0.26 ± 0.05 V from that of the stack with no layer, for an unknown cause. So the zero of these shifts is unsure by about that much, and those from the blank were mostly more negative than the measured ones. This layer's mean shift is negative from the blank and positive from the stack with no layer, so the calculation doesn't show which way it moves a threshold.", "threshold_shift_of_all_cells_V": {"mean": -0.208, "standard_error": 0.063, "cells": 125, "mean_from_the_stack_with_no_layer": 0.048}, "r2SCAN": {"vacuum_step_hafnia_less_silica_eV": -0.781, "slab_gap_eV": 3.444, "highest_filled_state_shares": {"O": 0.96, "Si": 0.0, "Hf": 0.03, "Tb": 0.0, "W": 0.01}, "lowest_empty_state_shares": {"O": 0.42, "Si": 0.0, "Hf": 0.04, "Tb": 0.01, "W": 0.53}, "threshold_shift_V": -0.914, "largest_force_left_eV_per_angstrom": 0.065, "dopants": {"Tb": {"effective_coordination_number": 6.22, "oxygen_bond_angstrom": 2.326, "share_of_its_oxygens_on_Si": 0.0, "share_of_its_oxygens_on_Hf": 0.7}, "W": {"effective_coordination_number": 4.36, "oxygen_bond_angstrom": 1.84, "share_of_its_oxygens_on_Si": 0.0, "share_of_its_oxygens_on_Hf": 0.6}}, "Si_O_Si_bridges": 48, "oxygens_on_one_Si": 0, "O_O_bonds": 0}, "structure_from_the_learned_potentials": {"cell_angstrom": [10.5, 10.5, 30.0], "elements": "O O O O O Si Si O O O O O O O Si O O Si O O O Si Si Si Si O O Si O O O Si O Si O O O O O O O Si O O O Si O Si O O Si Si O O Si O Si O O Si Si O O O Si O Si O O Si O Si O O O O Hf Hf O Hf Hf O O O O O O O O Hf O O Hf Hf O Hf O Hf Hf O O O Hf O Hf Hf O Hf O Hf O O O O Hf O Hf Hf O Hf O Hf O Hf O O O O O O O O O O O O O O O Hf Hf Hf O O O Tb O O W O O O O O O O W O O O O O W O W O Tb Tb O Tb", "tags": "00010000110000011110000101110100111110010010011010111110110100111001111021121221221111122221212221111121122211212212122211121112221211222121211211111111111111111111111111", "positions_angstrom": [[8.595, 2.858, 5.188], [7.49, 2.323, 7.498], [4.572, 2.184, 7.783], [4.372, 6.395, 12.066], [8.938, 7.068, 8.44], [7.246, 3.088, 6.089], [4.482, 1.883, 6.194], [7.182, 4.684, 6.372], [7.821, 3.031, 11.708], [4.92, 0.045, 9.314], [0.291, 10.341, 7.853], [3.583, 8.041, 5.736], [9.866, 8.601, 6.147], [5.073, 6.066, 6.301], [10.054, 2.414, 5.79], [9.988, 4.629, 11.533], [1.885, 5.573, 12.04], [4.881, 1.662, 9.257], [3.726, 2.144, 10.289], [5.875, 2.416, 5.51], [7.478, 7.368, 6.338], [3.532, 6.531, 6.34], [8.811, 2.454, 8.42], [4.529, 7.994, 11.824], [6.568, 6.095, 6.875], [8.798, 3.746, 9.351], [2.498, 10.044, 10.367], [3.901, 2.209, 11.907], [2.935, 6.519, 7.861], [3.411, 4.991, 9.967], [10.207, 0.818, 5.452], [3.209, 9.513, 6.324], [3.7, 3.756, 12.321], [10.17, 8.816, 11.648], [0.862, 9.668, 12.381], [2.878, 1.064, 12.519], [9.014, 1.151, 9.344], [2.65, 5.409, 5.527], [6.499, 6.269, 8.496], [6.282, 2.18, 9.87], [4.184, 0.282, 5.949], [2.167, 3.931, 6.068], [0.968, 5.7, 9.565], [8.343, 9.506, 7.965], [10.048, 2.59, 7.401], [7.675, 6.801, 9.496], [5.434, 1.812, 12.328], [9.527, 10.202, 8.862], [7.818, 5.678, 10.669], [0.786, 3.398, 5.364], [3.385, 5.176, 11.598], [2.386, 10.079, 11.989], [9.997, 9.398, 10.154], [4.294, 8.2, 10.211], [0.563, 5.788, 11.149], [2.064, 4.099, 7.702], [3.699, 9.49, 9.419], [2.523, 3.999, 18.324], [1.741, 9.798, 5.728], [8.564, 4.234, 10.865], [8.673, 8.107, 7.171], [3.147, 9.31, 7.926], [0.017, 7.253, 11.515], [5.958, 8.621, 12.337], [7.321, 9.14, 11.591], [3.262, 2.797, 5.663], [2.335, 5.307, 8.773], [7.346, 8.212, 10.24], [7.279, 0.255, 11.38], [6.778, 1.8, 11.38], [8.724, 8.903, 12.389], [0.245, 10.005, 6.263], [3.818, 2.717, 24.745], [10.061, 6.501, 16.878], [2.444, 6.099, 20.46], [1.376, 2.716, 24.806], [8.79, 1.047, 20.636], [2.526, 4.466, 24.38], [9.026, 7.965, 22.791], [6.135, 2.738, 19.417], [10.437, 6.215, 23.281], [9.067, 9.721, 24.741], [2.441, 8.198, 18.899], [8.552, 2.449, 16.356], [7.135, 0.54, 14.539], [2.342, 9.77, 20.876], [2.434, 2.623, 20.635], [9.066, 2.72, 24.744], [6.625, 2.718, 24.798], [2.525, 0.966, 24.379], [6.306, 0.968, 22.98], [4.947, 6.342, 21.178], [7.772, 4.467, 24.372], [0.9, 9.653, 19.46], [1.376, 9.714, 24.804], [10.439, 2.717, 23.275], [9.028, 0.974, 22.788], [3.429, 4.407, 20.755], [3.672, 0.876, 20.695], [7.663, 9.471, 20.271], [10.139, 6.19, 21.123], [7.507, 1.268, 19.086], [2.525, 7.964, 24.381], [10.128, 2.748, 21.046], [8.876, 4.474, 20.615], [5.187, 6.218, 23.271], [6.302, 4.468, 22.981], [7.772, 7.967, 24.373], [2.694, 6.206, 17.151], [6.427, 9.987, 18.677], [3.778, 0.968, 22.794], [5.209, 3.222, 17.447], [6.626, 6.218, 24.797], [3.819, 9.72, 24.751], [8.92, 7.924, 20.728], [3.777, 7.972, 22.794], [9.546, 8.501, 16.852], [7.775, 0.968, 24.371], [1.054, 0.967, 22.99], [10.441, 9.715, 23.274], [7.623, 2.852, 20.926], [6.133, 6.175, 19.347], [4.936, 2.651, 21.135], [5.188, 2.717, 23.272], [5.009, 0.924, 19.189], [7.658, 6.322, 20.632], [10.241, 0.806, 19.24], [1.052, 4.468, 22.994], [1.378, 6.215, 24.812], [3.821, 6.218, 24.748], [10.138, 9.654, 21.168], [6.626, 9.718, 24.799], [8.033, 8.038, 15.436], [10.098, 8.09, 19.028], [9.023, 4.474, 22.789], [3.774, 4.472, 22.791], [9.067, 6.217, 24.753], [7.407, 4.416, 18.902], [1.054, 7.962, 22.992], [3.799, 7.823, 17.385], [5.187, 9.719, 23.275], [3.624, 7.986, 20.709], [10.094, 4.428, 18.883], [6.303, 7.969, 22.982], [3.425, 8.953, 12.594], [1.042, 6.216, 18.622], [1.005, 1.764, 16.685], [5.257, 7.606, 14.979], [6.636, 7.081, 16.013], [9.509, 10.248, 15.574], [5.149, 6.056, 17.27], [4.848, 9.686, 21.192], [8.195, 9.806, 17.572], [5.013, 7.974, 19.179], [7.45, 6.953, 17.826], [3.526, 1.157, 15.918], [2.166, 0.454, 16.849], [3.102, 9.271, 16.191], [2.441, 0.641, 18.653], [6.306, 0.666, 16.869], [0.81, 9.561, 17.264], [7.172, 5.442, 15.541], [8.059, 0.742, 16.058], [5.689, 8.806, 17.022], [3.93, 4.472, 17.159], [4.88, 4.579, 19.424], [5.118, 10.136, 15.309], [0.906, 2.625, 19.05], [3.526, 4.158, 15.546], [8.638, 4.747, 17.082]]}, "structure_after_r2SCAN": {"cell_angstrom": [10.5, 10.5, 30.0], "elements": "O O O O O Si Si O O O O O O O Si O O Si O O O Si Si Si Si O O Si O O O Si O Si O O O O O O O Si O O O Si O Si O O Si Si O O Si O Si O O Si Si O O O Si O Si O O Si O Si O O O O Hf Hf O Hf Hf O O O O O O O O Hf O O Hf Hf O Hf O Hf Hf O O O Hf O Hf Hf O Hf O Hf O O O O Hf O Hf Hf O Hf O Hf O Hf O O O O O O O O O O O O O O O Hf Hf Hf O O O Tb O O W O O O O O O O W O O O O O W O W O Tb Tb O Tb", "tags": "00010000110000011110000101110100111110010010011010111110110100111001111021121221221111122221212221111121122211212212122211121112221211222121211211111111111111111111111111", "positions_angstrom": [[8.595, 2.858, 5.188], [7.49, 2.323, 7.498], [4.572, 2.184, 7.783], [4.394, 6.354, 11.977], [8.938, 7.068, 8.44], [7.246, 3.088, 6.089], [4.482, 1.883, 6.194], [7.182, 4.684, 6.372], [7.834, 3.016, 11.693], [4.936, 0.041, 9.305], [0.291, 10.341, 7.853], [3.583, 8.041, 5.736], [9.866, 8.601, 6.147], [5.073, 6.066, 6.301], [10.054, 2.414, 5.79], [9.994, 4.63, 11.529], [1.901, 5.565, 12.024], [4.883, 1.66, 9.255], [3.725, 2.121, 10.286], [5.875, 2.416, 5.51], [7.478, 7.368, 6.338], [3.532, 6.531, 6.34], [8.811, 2.454, 8.42], [4.54, 7.946, 11.772], [6.568, 6.095, 6.875], [8.806, 3.748, 9.347], [2.513, 10.006, 10.365], [3.906, 2.182, 11.904], [2.935, 6.519, 7.861], [3.406, 4.948, 9.944], [10.207, 0.818, 5.452], [3.209, 9.513, 6.324], [3.697, 3.731, 12.302], [10.177, 8.814, 11.644], [0.88, 9.649, 12.386], [2.894, 1.028, 12.502], [9.018, 1.152, 9.341], [2.65, 5.409, 5.527], [6.499, 6.269, 8.496], [6.284, 2.19, 9.859], [4.184, 0.282, 5.949], [2.167, 3.931, 6.068], [0.972, 5.709, 9.563], [8.343, 9.506, 7.965], [10.048, 2.59, 7.401], [7.674, 6.802, 9.498], [5.444, 1.8, 12.303], [9.527, 10.202, 8.862], [7.825, 5.673, 10.661], [0.786, 3.398, 5.364], [3.388, 5.136, 11.569], [2.399, 10.058, 11.98], [10.007, 9.404, 10.154], [4.313, 8.187, 10.176], [0.571, 5.787, 11.148], [2.064, 4.099, 7.702], [3.716, 9.488, 9.406], [2.406, 3.361, 18.013], [1.741, 9.798, 5.728], [8.569, 4.231, 10.862], [8.673, 8.107, 7.171], [3.147, 9.31, 7.926], [0.036, 7.256, 11.505], [5.941, 8.606, 12.337], [7.321, 9.142, 11.603], [3.262, 2.797, 5.663], [2.335, 5.307, 8.773], [7.332, 8.201, 10.253], [7.275, 0.243, 11.328], [6.782, 1.791, 11.361], [8.731, 8.889, 12.369], [0.245, 10.005, 6.263], [3.656, 2.029, 24.338], [9.947, 5.846, 16.459], [2.326, 5.428, 20.091], [1.215, 2.028, 24.399], [8.657, 0.367, 20.235], [2.364, 3.778, 23.973], [8.864, 7.277, 22.384], [5.999, 2.051, 19.011], [10.276, 5.527, 22.874], [8.905, 9.033, 24.334], [2.315, 7.524, 18.509], [8.451, 1.784, 16.009], [7.062, -0.064, 14.156], [2.2, 9.093, 20.492], [2.282, 1.929, 20.249], [8.904, 2.032, 24.337], [6.463, 2.03, 24.392], [2.363, 0.278, 23.972], [6.144, 0.28, 22.573], [4.829, 5.671, 20.767], [7.61, 3.779, 23.966], [0.77, 8.973, 19.07], [1.215, 9.026, 24.397], [10.278, 2.029, 22.868], [8.867, 0.286, 22.381], [3.284, 3.71, 20.339], [3.526, 0.193, 20.288], [7.521, 8.751, 19.848], [10.005, 5.503, 20.7], [7.37, 0.569, 18.699], [2.364, 7.276, 23.974], [9.978, 2.059, 20.63], [8.725, 3.796, 20.201], [5.026, 5.53, 22.864], [6.14, 3.78, 22.575], [7.611, 7.279, 23.966], [2.569, 5.529, 16.768], [6.293, 9.296, 18.274], [3.616, 0.28, 22.387], [5.068, 2.548, 17.05], [6.464, 5.53, 24.39], [3.657, 9.032, 24.344], [8.786, 7.239, 20.328], [3.615, 7.284, 22.387], [9.427, 7.823, 16.468], [7.613, 0.28, 23.964], [0.892, 0.279, 22.583], [10.279, 9.027, 22.868], [7.476, 2.174, 20.518], [6.0, 5.49, 18.943], [4.788, 1.971, 20.719], [5.026, 2.029, 22.865], [4.876, 0.236, 18.778], [7.527, 5.637, 20.213], [10.1, 0.106, 18.842], [0.89, 3.78, 22.587], [1.217, 5.527, 24.405], [3.66, 5.53, 24.341], [10.0, 8.96, 20.764], [6.465, 9.03, 24.392], [7.901, 7.401, 15.029], [9.964, 7.411, 18.62], [8.861, 3.786, 22.382], [3.613, 3.784, 22.384], [8.905, 5.529, 24.346], [7.272, 3.736, 18.492], [0.892, 7.274, 22.585], [3.666, 7.144, 16.994], [5.026, 9.031, 22.869], [3.497, 7.305, 20.311], [9.948, 3.758, 18.48], [6.142, 7.281, 22.575], [3.451, 8.915, 12.583], [0.903, 5.538, 18.257], [0.9, 1.089, 16.297], [5.143, 6.964, 14.555], [6.51, 6.432, 15.604], [9.41, 9.593, 15.203], [5.022, 5.377, 16.849], [4.715, 9.006, 20.78], [8.075, 9.129, 17.178], [4.891, 7.292, 18.776], [7.336, 6.269, 17.404], [3.418, 0.458, 15.55], [2.043, -0.233, 16.463], [2.985, 8.58, 15.807], [2.311, -0.026, 18.27], [6.202, -0.017, 16.472], [0.695, 8.881, 16.869], [7.048, 4.801, 15.1], [7.958, 0.077, 15.695], [5.568, 8.109, 16.617], [3.786, 3.799, 16.791], [4.75, 3.904, 19.022], [5.01, 9.462, 14.874], [0.758, 1.944, 18.643], [3.297, 3.416, 15.217], [8.513, 4.085, 16.656]]}, "notes_on_the_results": {"known_limit": "Where our DFT code holds a lanthanide's 4f shell in the core, it uses pslibrary's PAW files with an added f projector. That projector was set by agreement with VASP, so a repeat in VASP isn't wholly independent. "}, "run_times": ["melt and quench of 2 cells with the learned potential PET-MAD, 64 runs (170 atoms): 2,822 to 5,839 s each on 4 vCPUs (AMD EPYC, Intel Xeon).", "r²SCAN relaxation in our DFT code, 128 runs (170 atoms): 163 to 1,241 s each on 16 vCPUs (AMD EPYC, Intel Xeon).", "HSE06 single point in our DFT code, 3 runs (170 atoms): 606 to 1,069 s each on 16 vCPUs (AMD EPYC, Intel Xeon)."]}